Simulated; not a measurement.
{"case": "Bi in place of Si at the interface of CoSi₂(111) on Si(111), type A", "method": "The results below are calculated by density functional theory, and not measured. Each follows the name of its functional. The learned potential PET-MAD relaxed 145 starting structures. From its lowest and displacements of the best, r²SCAN in our DFT code (PAW, 500 eV, Gaussian smearing of 0.1 eV) relaxed 15 to 0.02 eV/Å on a shifted 3×3 k-mesh, and gave the listed sites' values on 6×6. The slab has a dipole correction. Its two ends are held, at the distance that PET-MAD's relaxation or else the clean cell gave, unless r²SCAN's stress across it was over 0.3 GPa and so reset that. HSE06, also in our DFT code, ran on the whole cell at r²SCAN's structures. Its value is its difference from r²SCAN on 4×4, added to r²SCAN's. Taking that on 3×3 instead moves the energies and shifts that are given by up to 0.05 eV. For 5 of HSE06's sites our DFT code warned that a state with a gap or unpaired electrons might lie lower, which wasn't pursued. Band edges are the bulk crystal's in the same functional, placed in the cell by the potential at its atoms. For the lower density, only each region's lowest site, and any undistorted rival of a distorted one, were relaxed again by r²SCAN in a wider cell, with spin where they had it and values on 3×3. The meshes leave a change of under about 0.03 eV between the densities unresolved. A site has spin only where a moment is given. Nothing has spin–orbit coupling.", "check_against_measurements": "This method failed its check against measurements: r²SCAN missed 14 segregation and partition energies at silicides and germanides by 0.46 eV (root mean square), against 0.28 eV for guessing zero, though nearly all of those rest on one study each and about half weren't at equilibrium. Its shifts at the lowest site missed 22 measured changes in the effective barrier, mostly at unknown densities of dopant, by 0.26 eV, against 0.29 eV for guessing no change, and had the right sign for only 11 of the 15 that were 0.1 eV or more. No measurement tested the segregation energy from the semiconductor's interior, which site is lowest, the barriers themselves, or any value in HSE06 or at the lower density.", "numerical_checks": "In 24 cases at contacts, r²SCAN single points in VASP came within 0.08 eV of our DFT code's for one segregation energy each and any shift, and a finer k-mesh moved those by up to 0.04 eV. A longer search found no lower site for that energy but for a form of Se in Si that only a dense sheet can take. A slab thinner by a fifth moved four dopants' energies at one contact by up to 0.07 eV from the semiconductor's interior and 0.13 eV from the metal's.", "limits": "This is one ordered interface at 0 K, with one dopant atom in each cell. It has no steps, dislocations, vacancies, clusters or second phases, which can dominate a real sample, and nothing tests whether so much of the dopant would dissolve.", "interface": "Calculated figures here are r²SCAN's, unless another method is named. CoSi₂ (fluorite type, space group Fm-3m, with a = 5.32 Å before straining) is laid with its (111) face on Si(111), and its [1 0 −1] direction along the semiconductor's [1 0 −1]. The semiconductor has r²SCAN's own lattice, and the contact is strained to fit it, by +2.4% both along that direction and across it. That leaves it under a mean tension of 5.6 GPa, which a relaxed film lacks. That stress lowers a dopant's energy inside the contact by about 0.18 eV for each 5 Å³ that it adds, and does the opposite for one that shrinks the crystal. The Si ends in a plane of 4 Si. The next plane has 4 Si, and the one over it 4 Co. The bonds from the semiconductor to the contact, up to 1.2 times the sum of the covalent radii, are 4 Si–Si of 2.61 Å and 4 Si–Co of 2.33 Å. In type A the two crystals have the same orientation. Each Co atom at the interface has eight Si neighbours. The silicide has slid about 0.4 Å off the symmetric site, so the Si–Co bonds lean by 10°. The slab has 29 Å of the semiconductor under 16 Å of the contact. The contact's far face is held on the strained crystal's sites, and is bare. Hydrogen closes every bond of the semiconductor's far face. The learned potential PET-MAD searched over where each crystal ends and how the two lie, with single atoms of Co and Si added or removed, and r²SCAN relaxed 4 of its lowest structures. The lowest of those was taken. Short anneals with that potential then found no lower arrangement of the same atoms. The search may have missed a lower structure, and kept only abrupt ones, so any mixing or further reaction of the two crystals is left out. The structure wasn't compared with a measured one.", "definitions": "The segregation energy is that of the cell with Bi on the lowest site found at the interface, less that with it on the lowest found in one side's interior, both in place of Si. It is negative where the dopant prefers the interface, which reaches from about 4.5 Å under the boundary to 2.9 Å over it. The boundary is the height at which Si, below, meets CoSi₂. The energies in sites count from that lowest site at the interface. Every cell is neutral and has one dopant, so in an interior too the dopants form a sheet. Its carriers can pass to the other side, 1 to 2 nm away, so that reference isn't a bulk crystal's at a set Fermi level. The shift is the doped cell's barrier for electrons less the clean cell's, from the electrostatic potential at the deep atoms of each side, so that it includes any band bending in the first 1 to 2 nm. The barrier for holes changes by as much the other way. A barrier lies between the Fermi level and a band edge of bulk Si, and is negative where the Fermi level is in that band. Bi was also tried in place of Co or as an interstitial, with DFT only where the potential put that near the lowest. Sites that replace different atoms are compared at the chemical potentials that the crystals Si and CoSi₂ set.", "warnings": ["In r²SCAN the fit leaves CoSi₂ under a mean tension of 5.6 GPa, which can move a misfitting dopant's energy there by tenths of an eV from a relaxed film's."], "dopant_density_in_1e14_per_cm2": 1.95, "segregation_energy_eV": {"from the interior of Si": {"r2SCAN": -0.49, "HSE06": -0.56}, "from the interior of CoSi₂": {"r2SCAN": -1.65, "HSE06": -1.42}}, "electron_barrier_shift_eV": {"r2SCAN": -0.14, "HSE06": -0.13}, "lowest_site_at_the_interface": {"relaxed_in": "r2SCAN", "place": "the first atomic layer of Si", "sort": "in place of Si", "height_over_the_boundary_A": -1.3, "neighbours": "4 Si at 2.65 to 3.01 Å and 1 Co at 2.66 Å", "replaces_atom": 72}, "partition_energy_eV": {"inside CoSi₂ less inside Si": {"r2SCAN": 1.16, "HSE06": 0.85}}, "barriers_eV": {"r2SCAN": {"clean": {"for electrons": 0.26, "for holes": 0.51}, "doped": {"for electrons": 0.12, "for holes": 0.65}}, "HSE06": {"clean": {"for electrons": 0.3, "for holes": 0.86}, "doped": {"for electrons": 0.17, "for holes": 0.99}}}, "at_a_lower_density_in_r2SCAN": {"dopant_density_in_1e14_per_cm2": 0.65, "segregation_energy_eV": {"from the interior of Si": -0.42, "from the interior of CoSi₂": -1.6}, "electron_barrier_shift_eV": -0.04, "neighbours_at_the_interface": "1 Co at 2.67 Å and 4 Si at 2.69 to 2.93 Å"}, "sites": [{"relaxed_in": "r2SCAN", "place": "the interior of Si", "sort": "in place of Si", "height_over_the_boundary_A": -14.6, "neighbours": "4 Si at 2.61 to 2.65 Å", "replaces_atom": 36, "counts_as_the_interface": false, "energy_eV": {"r2SCAN": 0.49, "HSE06": 0.56}, "raises_the_upper_ends_levels_against_the_lowers_by_eV": {"r2SCAN": 0.32}}, {"relaxed_in": "r2SCAN", "place": "the sixth atomic layer of Si", "sort": "in place of Si", "height_over_the_boundary_A": -8.3, "neighbours": "4 Si at 2.61 to 2.65 Å", "replaces_atom": 40, "counts_as_the_interface": false, "energy_eV": {"r2SCAN": 0.41}, "raises_the_upper_ends_levels_against_the_lowers_by_eV": {"r2SCAN": 0.26}}, {"relaxed_in": "r2SCAN", "place": "the third atomic layer of Si", "sort": "in place of Si", "height_over_the_boundary_A": -4.2, "neighbours": "4 Si at 2.61 to 2.70 Å", "replaces_atom": 70, "counts_as_the_interface": true, "energy_eV": {"r2SCAN": 0.17, "HSE06": 0.24}, "electron_barrier_shift_eV": {"r2SCAN": -0.2, "HSE06": -0.2}}, {"relaxed_in": "r2SCAN", "place": "the second atomic layer of Si", "sort": "in place of Si", "height_over_the_boundary_A": -2.2, "neighbours": "5 Si at 2.63 to 3.10 Å", "replaces_atom": 71, "counts_as_the_interface": true, "energy_eV": {"r2SCAN": 0.06, "HSE06": 0.1}, "electron_barrier_shift_eV": {"r2SCAN": -0.13, "HSE06": -0.1}}, {"relaxed_in": "r2SCAN", "place": "the first atomic layer of Si", "sort": "in place of Si", "height_over_the_boundary_A": -1.3, "neighbours": "4 Si at 2.65 to 3.01 Å and 1 Co at 2.66 Å", "replaces_atom": 72, "counts_as_the_interface": true, "energy_eV": {"r2SCAN": 0.0, "HSE06": 0.0}, "electron_barrier_shift_eV": {"r2SCAN": -0.14, "HSE06": -0.13}}, {"relaxed_in": "r2SCAN", "place": "the interior of CoSi₂", "sort": "in place of Si", "height_over_the_boundary_A": 8.2, "neighbours": "4 Co at 2.46 to 2.47 Å and 6 Si at 2.81 to 2.85 Å", "replaces_atom": 115, "counts_as_the_interface": false, "energy_eV": {"r2SCAN": 1.65, "HSE06": 1.42}}], "change_in_an_electrons_potential_energy": {"about": "In r²SCAN, with the dopant on that lowest site: the median over the other atoms in slices of 4 Å, against the deep atoms of Si.", "height_over_the_boundary_A": [-30, -27, -22, -17, -14, -10, -6, -2, 2, 6, 10, 14, 17], "eV": [0.0, 0.0, 0.0, 0.0, 0.0, -0.01, -0.05, 0.01, 0.08, 0.13, 0.14, 0.14, 0.14]}, "structures": {"about": "Cartesian positions in Å, both relaxed in r²SCAN. The doped one has the lowest site at the interface, and began from PET-MAD's relaxed structure. Atoms count from 1.", "cell": [[7.6993, 0.0, 0.0], [-3.8496, 6.6678, 0.0], [0.0, 0.0, 61.8573]], "boundary_z": 38.2, "held_atoms": [1, 2, 8, 9, 15, 16, 22, 23, 29, 30, 31, 32, 120, 122, 123, 131, 133, 134, 142, 144, 145, 153, 155, 156], "clean": ["Si -1.918 3.330 7.995", "Si 0.006 4.441 8.755", "Si 0.004 4.441 11.109", "Si 1.928 5.553 11.896", "Si 1.926 5.554 14.252", "Si -3.850 6.665 15.038", "Si -3.852 6.666 17.396", "Si -3.843 6.663 7.995", "Si 1.931 1.107 8.755", "Si 1.929 1.107 11.109", "Si 3.853 2.219 11.896", "Si 3.850 2.220 14.252", "Si -1.925 3.331 15.038", "Si -1.927 3.332 17.396", "Si 1.931 3.330 7.995", "Si 3.856 4.441 8.755", "Si 3.854 4.441 11.109", "Si -1.921 5.553 11.896", "Si -1.924 5.554 14.252", "Si 0.000 6.665 15.038", "Si -0.002 6.666 17.395", "Si 0.006 6.663 7.995", "Si 5.781 1.107 8.755", "Si 5.779 1.108 11.109", "Si 0.003 2.219 11.896", "Si 0.001 2.220 14.252", "Si 1.925 3.331 15.038", "Si 1.923 3.332 17.396", "H -1.919 3.330 6.500", "H -3.844 6.664 6.500", "H 1.931 3.329 6.500", "H 0.006 6.664 6.500", "Si 1.922 1.110 18.181", "Si 1.919 1.111 20.539", "Si 3.844 2.222 21.325", "Si 3.841 2.223 23.682", "Si -1.934 3.335 24.468", "Si -1.936 3.336 26.825", "Si -0.011 4.447 27.611", "Si -0.012 4.449 29.969", "Si 1.912 5.561 30.754", "Si -0.003 4.444 18.182", "Si -0.005 4.444 20.539", "Si 1.919 5.556 21.325", "Si 1.917 5.557 23.682", "Si -3.859 6.669 24.468", "Si -3.860 6.670 26.825", "Si 1.913 1.113 27.611", "Si 1.912 1.115 29.969", "Si 3.837 2.227 30.754", "Si 5.771 1.110 18.181", "Si 5.769 1.111 20.539", "Si -0.006 2.222 21.325", "Si -0.008 2.223 23.682", "Si 1.916 3.335 24.468", "Si 1.914 3.336 26.825", "Si 3.838 4.447 27.611", "Si 3.837 4.449 29.969", "Si -1.938 5.561 30.754", "Si 3.847 4.444 18.182", "Si 3.844 4.444 20.539", "Si -1.931 5.556 21.325", "Si -1.933 5.557 23.682", "Si -0.009 6.669 24.468", "Si -0.011 6.669 26.825", "Si 5.763 1.113 27.611", "Si 5.762 1.115 29.969", "Si -0.013 2.227 30.754", "Si 1.914 5.564 33.113", "Si -0.011 0.008 33.895", "Si 3.776 6.631 36.254", "Si 1.899 1.107 37.165", "Si 0.305 0.221 39.043", "Si 3.839 2.230 33.113", "Si -1.936 3.342 33.895", "Si 5.701 3.297 36.254", "Si -0.026 4.441 37.165", "Si -1.620 3.554 39.043", "Si -1.935 5.564 33.113", "Si 3.839 0.008 33.895", "Si -0.073 6.630 36.254", "Si 5.748 1.107 37.165", "Si 4.155 0.220 39.043", "Si -0.010 2.230 33.113", "Si 1.914 3.342 33.895", "Si 1.852 3.297 36.254", "Si 3.823 4.441 37.165", "Si 2.230 3.554 39.043", "Co 4.144 4.660 39.467", "Si 4.146 4.662 41.868", "Si 0.280 2.428 40.339", "Co 2.226 5.775 42.581", "Si 2.256 5.758 44.889", "Si -1.622 3.551 43.322", "Co 6.068 1.326 39.467", "Si 6.071 1.328 41.868", "Si -1.645 5.762 40.339", "Co 4.151 2.441 42.581", "Si 4.181 2.424 44.889", "Si 0.303 0.217 43.322", "Co 0.294 4.660 39.467", "Si 0.297 4.662 41.868", "Si 4.129 2.428 40.339", "Co -1.624 5.775 42.581", "Si -1.594 5.758 44.889", "Si 2.228 3.551 43.322", "Co 2.219 1.326 39.467", "Si 2.221 1.328 41.868", "Si 2.205 5.762 40.339", "Co 0.301 2.441 42.581", "Si 0.331 2.424 44.889", "Si 4.153 0.217 43.322", "Co 4.182 0.200 45.617", "Si 4.180 0.199 47.913", "Si 4.183 4.644 46.325", "Co 2.259 1.308 48.629", "Si 2.256 1.310 50.935", "Si 2.263 5.751 49.333", "Co 0.334 2.420 51.631", "Si 0.346 2.414 53.923", "Si 4.185 0.196 52.371", "Co -1.579 3.525 54.640", "Si 2.271 1.302 55.357", "Co 2.257 3.534 45.617", "Si 2.255 3.533 47.913", "Si 6.108 1.310 46.325", "Co 0.334 4.642 48.629", "Si 0.331 4.644 50.935", "Si 4.188 2.417 49.333", "Co -1.591 5.754 51.631", "Si -1.578 5.748 53.923", "Si 2.261 3.529 52.371", "Co 0.346 0.191 54.640", "Si 0.346 4.636 55.357", "Co 0.332 0.200 45.617", "Si 0.330 0.199 47.913", "Si 0.334 4.644 46.325", "Co 6.109 1.308 48.629", "Si 6.106 1.310 50.935", "Si -1.587 5.751 49.333", "Co 4.183 2.420 51.631", "Si 4.196 2.414 53.923", "Si 0.336 0.195 52.371", "Co 2.271 3.525 54.640", "Si 6.120 1.302 55.357", "Co -1.593 3.534 45.617", "Si -1.595 3.533 47.913", "Si 2.259 1.310 46.325", "Co 4.184 4.642 48.629", "Si 4.181 4.644 50.935", "Si 0.338 2.417 49.333", "Co 2.259 5.754 51.631", "Si 2.271 5.748 53.923", "Si -1.589 3.529 52.371", "Co 4.196 0.191 54.640", "Si 4.196 4.636 55.357"], "doped": ["Si -1.918 3.330 7.837", "Si 0.006 4.441 8.597", "Si 0.012 4.448 10.952", "Si 1.937 5.561 11.738", "Si 1.941 5.566 14.094", "Si -3.833 6.678 14.881", "Si -3.829 6.684 17.238", "Si -3.843 6.663 7.837", "Si 1.931 1.107 8.597", "Si 1.937 1.114 10.952", "Si 3.862 2.227 11.739", "Si 3.866 2.232 14.096", "Si -1.908 3.345 14.883", "Si -1.904 3.350 17.240", "Si 1.931 3.330 7.837", "Si 3.856 4.441 8.597", "Si 3.862 4.448 10.952", "Si -1.913 5.560 11.739", "Si -1.908 5.566 14.096", "Si 0.017 6.678 14.881", "Si 0.021 6.684 17.238", "Si 0.006 6.663 7.837", "Si 5.781 1.107 8.597", "Si 5.786 1.114 10.952", "Si 0.012 2.227 11.739", "Si 0.016 2.232 14.096", "Si 1.942 3.345 14.881", "Si 1.946 3.351 17.238", "H -1.919 3.330 6.342", "H -3.844 6.664 6.342", "H 1.931 3.329 6.342", "H 0.006 6.664 6.343", "Si 1.946 1.129 18.022", "Si 1.950 1.135 20.378", "Si 3.873 2.246 21.167", "Si 3.876 2.251 23.524", "Si -1.895 3.365 24.297", "Si -1.891 3.370 26.648", "Si 0.025 4.478 27.450", "Si 0.025 4.481 29.806", "Si 1.963 5.600 30.521", "Si 0.022 4.463 18.026", "Si 0.026 4.469 20.384", "Si 1.950 5.581 21.173", "Si 1.954 5.587 23.533", "Si -3.819 6.700 24.317", "Si -3.814 6.706 26.677", "Si 1.958 1.149 27.473", "Si 1.963 1.156 29.837", "Si 3.890 2.269 30.622", "Si 5.796 1.128 18.026", "Si 5.800 1.134 20.384", "Si 0.027 2.246 21.167", "Si 0.032 2.251 23.524", "Si 1.954 3.364 24.318", "Si 1.958 3.369 26.678", "Si 3.892 4.478 27.450", "Si 3.902 4.482 29.805", "Si -1.886 5.600 30.625", "Si 3.870 4.463 18.026", "Si 3.874 4.469 20.384", "Si -1.899 5.583 21.167", "Si -1.895 5.590 23.524", "Si 0.028 6.700 24.318", "Si 0.032 6.706 26.678", "Si 5.808 1.159 27.450", "Si 5.813 1.170 29.806", "Si 0.036 2.269 30.625", "Si 1.967 5.605 32.850", "Si 0.004 0.031 33.720", "Si 3.607 6.565 36.052", "Bi 1.983 1.168 36.842", "Si 0.262 0.180 39.106", "Si 3.902 2.279 32.990", "Si -1.880 3.389 33.804", "Si 5.814 3.396 36.184", "Si 0.047 4.505 37.133", "Si -1.654 3.518 39.009", "Si -1.881 5.603 32.995", "Si 3.931 0.035 33.719", "Si 0.330 6.563 36.055", "Si 5.843 1.210 37.145", "Si 4.133 0.186 39.054", "Si 0.037 2.278 32.995", "Si 1.971 3.424 33.721", "Si 1.966 3.701 36.058", "Si 3.929 4.510 37.145", "Si 2.203 3.529 39.052", "Co 4.113 4.634 39.442", "Si 4.121 4.635 41.871", "Si 0.254 2.417 40.331", "Co 2.197 5.748 42.570", "Si 2.228 5.739 44.880", "Si -1.647 3.525 43.328", "Co 6.043 1.289 39.442", "Si 6.044 1.304 41.871", "Si -1.656 5.724 40.331", "Co 4.126 2.416 42.575", "Si 4.154 2.406 44.885", "Si 0.278 0.192 43.321", "Co 0.272 4.633 39.423", "Si 0.271 4.636 41.867", "Si 4.122 2.410 40.336", "Co -1.649 5.745 42.569", "Si -1.620 5.739 44.882", "Si 2.201 3.524 43.324", "Co 2.197 1.299 39.492", "Si 2.196 1.304 41.866", "Si 2.179 5.732 40.333", "Co 0.271 2.419 42.570", "Si 0.304 2.406 44.882", "Si 4.126 0.191 43.325", "Co 4.155 0.183 45.615", "Si 4.162 0.186 47.911", "Si 4.157 4.628 46.320", "Co 2.242 1.294 48.627", "Si 2.249 1.306 50.933", "Si 2.247 5.737 49.332", "Co 0.327 2.416 51.630", "Si 0.346 2.414 53.923", "Si 4.179 0.192 52.372", "Co -1.579 3.525 54.640", "Si 2.271 1.302 55.357", "Co 2.230 3.516 45.615", "Si 2.237 3.520 47.911", "Si 6.082 1.293 46.320", "Co 0.317 4.628 48.627", "Si 0.324 4.640 50.932", "Si 4.172 2.404 49.332", "Co -1.598 5.750 51.630", "Si -1.578 5.748 53.923", "Si 2.255 3.526 52.372", "Co 0.346 0.191 54.640", "Si 0.346 4.636 55.357", "Co 0.306 0.183 45.612", "Si 0.312 0.186 47.909", "Si 0.308 4.628 46.321", "Co 6.092 1.294 48.627", "Si 6.099 1.306 50.932", "Si -1.603 5.738 49.332", "Co 4.177 2.416 51.630", "Si 4.196 2.414 53.923", "Si 0.330 0.192 52.372", "Co 2.271 3.525 54.640", "Si 6.121 1.302 55.357", "Co -1.619 3.517 45.618", "Si -1.612 3.520 47.912", "Si 2.232 1.293 46.320", "Co 4.167 4.628 48.627", "Si 4.174 4.640 50.932", "Si 0.322 2.403 49.332", "Co 2.252 5.750 51.630", "Si 2.271 5.748 53.923", "Si -1.595 3.526 52.372", "Co 4.196 0.191 54.640", "Si 4.196 4.636 55.357"]}, "run_times": ["r²SCAN relaxation in our DFT code, 16 runs (156 atoms): 188 to 368 s each on 16 vCPUs (AMD EPYC).", "search of the dopant's sites with the learned potential PET-MAD (156 atoms): 509 s on 16 vCPUs (AMD EPYC).", "r²SCAN single point in our DFT code, 24 runs (2 to 156 atoms): 3 to 436 s each on 16 vCPUs (AMD EPYC).", "HSE06 single point in our DFT code, 12 runs (156 atoms): 207 to 476 s each on 32 vCPUs (AMD EPYC).", "r²SCAN relaxation in our DFT code, 4 runs (468 atoms): 643 to 820 s each on 32 vCPUs (AMD EPYC).", "r²SCAN single point in our DFT code, 4 runs (468 atoms): 375 to 891 s each on 32 vCPUs (AMD EPYC).", "r²SCAN band edges of a bulk crystal in our DFT code, 2 runs (2 atoms): 5 s each on 16 vCPUs (AMD EPYC).", "HSE06 band edges of a bulk crystal in our DFT code (2 atoms): 7 s on 16 vCPUs (AMD EPYC)."]}